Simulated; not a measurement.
{"property": "migration barrier, by several methods", "host": "ZnTe", "host_structure": "zinc-blende", "defect": "interstitial Sn", "charge": 0, "unpaired_electrons": 0, "definition": "The highest point of the lowest path that was found on which the guest can travel without end in at least one direction, counted from the defect's lowest form (a form is a relaxed local minimum), at a fixed charge and spin. As for diffusion in equilibrium, the path needn't pass through that form, though a guest that starts there has to get out of it first. The guest may take a host atom's site while that atom stays beside it (within 3.3 Å for the lowest form, unless the path has a lower one, and about 4.7 Å on the way, or 0.3 Å more in the larger cell). It leaves out the energy to form the defect, and any trapping at others. That path is r²SCAN's, for travel in all three dimensions. A rough first look in r²SCAN tried the charges +4, +2 and 0, and set aside +4, for which it had no lowest form that held its carriers. This one was taken as the lowest of the rest over part of the gap. It needn't be the stable one at a given Fermi level.", "in_every_method": "The structures are r²SCAN's, in fixed supercells on the host's r²SCAN lattice, and the other methods' values are at those. A method shares the doubts of those that it builds on. There is no zero-point, thermal or spin–orbit term, and the two functionals have no added dispersion term. The values are for supercells with no spin polarisation, and a state with opposite moments on two parts of the defect can be lower.", "check_against_measurements": "Only the two functionals were set against measurements of anything like this defect. The search can miss a lower form or path, which no later method would mend, and a measured barrier can include trapping or be along a harder direction.", "methods": [{"method": "r²SCAN", "program": "dft", "how": "Plane-wave PAW DFT, on the host's r²SCAN lattice, with the supercell fixed and all atoms free. Forms were relaxed from many starts and joined by climbing-image elastic bands, in r²SCAN at 420 eV, in 64 sites with 2×2×2 k-points. The search then went on from its low forms and hops in 128 sites with one mean-value k-point. In all it took 95 relaxations and 70 bands in r²SCAN. r²SCAN's barrier is from single points on the deciding structures, at 520 eV with 2×2×2 k-points. Those runs were made earlier, and aren't among the times below.", "known_error": "It missed 10 loosely measured barriers of interstitials, most in nitrides, by 0.43 eV on average (at worst 1.15 too low).", "barrier_eV": 0.35}, {"method": "HSE06", "program": "dft", "how": "r²SCAN's value, plus the change from r²SCAN to HSE06 in self-consistent single points, in 64 sites at 520 eV with 2×2×2 k-points.", "known_error": "With its own structures it did about as well as r²SCAN on those.", "barrier_eV": 0.42}, {"method": "RPA+ on r²SCAN's orbitals", "program": "dft", "how": "r²SCAN's value, plus the change from r²SCAN to exact exchange with random-phase correlation and a local short-range correction, evaluated once on r²SCAN's orbitals. That is for the whole cell of 64 sites at 500 eV, without the cores' correlation, at the one k-point (½, ½, 0).", "known_error": "It wasn't checked on this sort of defect, and was no nearer than r²SCAN to other guests' measured barriers. Another k-point moved its change by up to 0.24 eV in a test with a small gap, and by 0.03 or less in four others.", "barrier_eV": 0.43, "each_run_with_its_scf": ["36.6 minutes on 32 vCPUs, with 30 GiB", "42.7 minutes on 32 vCPUs, with 30 GiB"]}, {"method": "RPA+ on HSE06's orbitals", "program": "dft", "how": "HSE06's value, plus the change from HSE06 to exact exchange with random-phase correlation and a local short-range correction, evaluated once on HSE06's orbitals. That is for the whole cell of 64 sites at 500 eV, without the cores' correlation, at the one k-point (½, ½, 0).", "known_error": "It wasn't checked on this sort of defect, and was no nearer than r²SCAN to other guests' measured barriers. Other k-points moved its change by up to 0.05 eV in five hops in Si and Ge.", "barrier_eV": 0.41, "each_run_with_its_scf": ["52.4 minutes on 32 vCPUs, with 39 GiB", "52.6 minutes on 32 vCPUs, with 39 GiB"]}, {"method": "CCSD(T) embedded in RPA+", "program": "dft", "how": "The value in RPA+ on HSE06's orbitals, plus the change when coupled cluster with singles, doubles and perturbative triples replaces it for a region around the defect, in the same cell and at the same k-point. It keeps about 8 to 11 virtual natural orbitals for each occupied one, with an MP2 correction for more. The rest of the crystal stays in RPA+.", "known_error": "It wasn't checked on this sort of defect, and was no nearer than r²SCAN to other guests' measured barriers. A larger region or more virtual orbitals moved it by up to 0.03 eV in five simple closed-shell hops.", "why_null": "It wasn't run, since a region of whole shells, with all the nearest neighbours of the atoms that change, would have over about 48 occupied orbitals, the limit that was set for these machines' memory.", "barrier_eV": null}], "structures": {"about": "r²SCAN's places in the smaller cell, in Å, of the atoms near the change, at the minimum and then at the saddle, where like atoms are paired by nearness. The saddle needn't lie beside the minimum, so the arrows needn't show a single hop, and an atom's periodic image may be nearer to the guest than the place that is shown.", "unit_cell_ang": [[6.114, 0.0, 0.0], [0.0, 6.114, 0.0], [0.0, 0.0, 6.114]], "supercell_ang": [[0.0, 0.0, 12.228], [12.228, 0.0, 0.0], [0.0, 12.228, 0.0]], "atoms": ["Sn 0.00 0.00 0.00 → 1.23 -0.61 0.58", "Zn 1.42 1.40 -1.41 → 0.67 1.13 -1.13", "Te 2.76 -0.90 0.87 → 3.89 -0.61 0.59", "Te 2.82 2.83 -2.86 → 2.48 2.44 -2.46", "Zn 0.90 -2.23 2.20 → 0.68 -2.35 2.30", "Zn 4.03 -2.22 -0.98 → 4.31 -2.43 -1.22", "Zn 4.03 0.95 2.19 → 4.30 1.20 2.40", "Te -0.90 2.76 0.85 → -0.75 2.56 0.60", "Te -0.88 -0.87 -2.76 → -0.74 -0.62 -2.57", "Zn -2.24 0.92 2.20 → -2.20 0.94 2.13"]}, "run_times": ["r²SCAN single point, in the DFT code, 2 runs (65 atoms): 38 to 52 s each on 16 vCPUs (AMD EPYC, Intel Xeon).", "HSE06 single point, in the DFT code, 2 runs (65 atoms): 286 to 344 s each on 16 vCPUs (Intel Xeon).", "RPA+ single point on r²SCAN's orbitals, in the DFT code, 2 runs (65 atoms): 2,198 to 2,561 s each on 32 vCPUs (AMD EPYC).", "RPA+ single point on HSE06's orbitals, in the DFT code, 2 runs (65 atoms): 3,144 to 3,159 s each on 32 vCPUs (AMD EPYC)."]}